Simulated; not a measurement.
{"material": "amorphous Al₂Mg₂O₅ on Ga₂AsP", "family": "amorphous insulators on silicon, germanium and other cubic channels", "design": {"channel": "Ga2AsP", "host": "Al", "guest": "Mg", "share": 0.5, "nitrogen": 0}, "what": "band alignment of amorphous Al₂Mg₂O₅ and Ga₂AsP(001), as the mean of 10 stacks", "method": "A stack is periodic, with two abrupt interfaces on Ga₂AsP(001), and has no native oxide, interlayer, hydrogen or fixed charge. Both of the channel's faces end in Ga. The insulator has just enough extra anions to take the electrons of the faces' cut bonds. The channel is an unstrained, ordered cell of eight atoms, and not a random alloy. The insulator was melted and quenched between the faces by the learned potential PET-MAD, with every mass set to 25 u, under restraints that keep the channel whole, its back bonds free of anions, the anions apart and the film unpolarised. Then r²SCAN relaxed it for up to about eight steps at one k-point, with the channel's inner planes held, and lined up the two sides by the potentials at their atoms. The insulator's edges are medians over 6 cells of the glass alone, which PET-MAD quenched and r²SCAN relaxed. They are from PBE0 with 1/ε∞ of exact exchange, in one snapshot of PET-MAD's zero-point and 300 K vibrations. The channel's edges are HSE06's at r²SCAN's lattice, with the valence edge raised as spin–orbit coupling raises r²SCAN's. The code is our DFT code, but for the channel's lattice and spin–orbit shift and the glass's ε∞, which are VASP's. The optical permittivity is from r²SCAN in VASP.", "check_against_measurements": {"summary": "This method failed its check, against internal photoemission from one group on 12 channels and photoemission from seven groups on silicon. Between channels, a change in the insulator's conduction edge over the channel's valence edge was 0.68 eV off (root mean square), where 0.5 was allowed and predicting no change gives 0.70. A change of insulator was 0.69 eV off for electrons, against 0.64, and 0.87 for holes, against 0.92. Without silica, both were about twice as far off as predicting no change. Against internal photoemission, the conduction edges of insulators other than silica lay 0.5 eV too low on silicon, on average, and 0.5 eV too high on germanium. Barriers for holes were 0.7 eV too high on average, and Al₂O₃'s and HfO₂'s on silicon 0.9 to 2.3 eV too high. Nine of the alloy channels weren't compared, SiGe among them. The channel's gap, which the barrier for electrons subtracts, is unchecked, as are the density, the permittivity and the bonds.", "properties": {}}, "caveats": ["The potential feels no long-range field, and it sets where the ions near the interface end up, and so the interface's dipole. Melting eight pairs again in r²SCAN moved their mean barriers by up to 0.7 eV, and the standard errors leave that out.", "A stack has a gap if r²SCAN gives it over 0.3 eV at its one k-point. The others are averaged in, and the mean is unsound if they are the majority.", "By our own rule, a cell is partly crystallised if its cations' strongest Bragg peak is over half a perfect crystal's. Glassy ones have 0.15 to 0.4 of it, and some lie between.", "The hybrid's gaps of these glasses can miss those of real films by about 2 eV either way. Silica's is 9.9 eV against a measured 8.9 (Afanas'ev and Stesmans, 2000)."], "percent_of_stacks_with_a_gap": 100.0, "channel_gap_ev": 1.815, "values": {"electron_barrier_ev": 1.411, "hole_barrier_ev": 3.367, "insulator_gap_ev": 6.592, "density_g_cm3": 2.834, "optical_permittivity": 2.681}, "standard_errors_of_sampling": {"electron_barrier_ev": 0.083, "hole_barrier_ev": 0.095, "insulator_gap_ev": 0.078, "density_g_cm3": 0.048, "optical_permittivity": 0.031}, "standard_deviation_between_stacks_ev": 0.231, "with_the_glass_edges_from": {"r2scan": {"electron_barrier_ev": 0.668, "hole_barrier_ev": 1.482}, "hse06": {"electron_barrier_ev": 0.869, "hole_barrier_ev": 2.334}, "dielectric_dependent_pbe0_at_rest": {"electron_barrier_ev": 1.563, "hole_barrier_ev": 3.6}}, "partly_crystallised_but_counted_with_the_rest": {"stacks": "0 of 10", "cells_of_the_glass": "0 of 6"}, "definitions": "The barrier for holes is the channel's valence edge less the insulator's, and that for electrons is the insulator's conduction edge less the channel's. By our own rule, the glass's valence edge passes over one filled level for every 20 anions, which in oxides usually puts it 0.2 to 0.7 eV under the highest, and with nitrogen can put it further. Its conduction edge passes over up to as many empty levels that are spread over fewer than ten atoms.", "run_times": ["r²SCAN and HSE06 on the channel's crystal in our DFT code (8 atoms): 49 s on 16 vCPUs (AMD EPYC).", "melt, quench and vibrations of the glass with PET-MAD, 6 runs (126 atoms): 1,269 to 2,663 s each on 4 vCPUs (AMD EPYC, Intel Xeon).", "r²SCAN relaxation of the glass in our DFT code, 6 runs (126 atoms): 90 to 244 s each on 16 vCPUs (AMD EPYC, Intel Xeon).", "levels of the glass in our DFT code, once with HSE06 and twice with dielectric-dependent PBE0, 6 runs (126 atoms): 185 to 324 s each on 16 vCPUs (AMD EPYC).", "melt and quench of the insulator on the channel with PET-MAD, 10 runs (253 atoms): 634 to 1,503 s each on 16 vCPUs (AMD EPYC, Intel Xeon).", "r²SCAN relaxation of the stack in our DFT code, 10 runs (253 atoms): 143 to 436 s each on 16 vCPUs (AMD EPYC, Intel Xeon)."]}